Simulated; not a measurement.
{"material": "RhIn on In₂AsP(001)", "family": "metallic compounds on III–V and II–VI semiconductors", "design": {"semiconductor": "In2AsP", "face": "(001)", "contact": "RhIn"}, "name": "RhIn on In₂AsP(001)", "semiconductor": "In2AsP", "semiconductor_face": "(001)", "contact": "RhIn", "contact_structure": "relaxed from COD 1539275", "contact_space_group": "Pm-3m", "spin": "none, so any magnetic order is left out", "terminating_element": null, "segregated_element": null, "method": "Periodic cells of alternating semiconductor and contact, each with two interfaces and its own orientation of the contact, which takes the strain. The learned potential PET-MAD chose each cell's endings and arrangement. Our DFT code then relaxed all but the semiconductor's middle in r²SCAN (PAW, 480 eV). A barrier joins r²SCAN's Fermi level to the bulk's HSE06 band edges through the electrostatic potential in that middle, with spin–orbit coupling in the valence edge. It and the interface energy are means of the cell's two interfaces. The interface energy is against the bulk semiconductor and the strained contact, whose strain energy is the learned potential's, at the chemical potentials given, which are in the middle of any range that is left free, and against the pure element for any added atoms. That with no reservoir has each cell at the potentials that favour it least, of those that the two crystals allow with the difference between the two mixed elements held as given. A relaxation has settled once its forces are under 0.12 eV/Å and the next step promises under 0.03 eV, or once they are under 0.35 eV/Å and two steps have gained under 0.03 eV.", "check_against_measurements": {"summary": "This method failed its comparison with measurements on such contacts. Against 47 published barriers of cleanly laid contacts on III–V crystals, nearly all pure metals and two on an antimony-covered face, it was 0.30 eV off (root mean square), and 0.19 eV too low on average. The difference between two contacts on one crystal was 0.22 eV off, which is worse than the 0.17 eV of predicting none, though the difference between two semiconductors under one metal did beat that. These compounds, the ordered alloys and interface energies are unchecked. So these values are this method's, and aren't known to be a real contact's.", "properties": {}}, "notes": ["arsenic's chemical potential is against its layers as r²SCAN relaxed them, which lie much further apart than in grey arsenic", "every interface is clean and at 0 K; the search lets the outer 3 to 4 Å of each crystal mix, which for a reactive metal can take up most or all of the contact, as that may be only 11 Å thick", "the search is short and can miss the lowest arrangement, and the barriers have no image lowering or band bending", "the k-mesh is shifted to leave out the zone's centre, so states at a band's very edge aren't sampled; a negative barrier means that the Fermi level lies in the band, and its size is rough", "VASP supplied the band edges' small steps from the k-mesh to the true extrema, and the spin–orbit shift", "the two mixed elements' chemical potentials differ as the energies of formation of InAs and InP do, or as nearly as the contact allows", "In₂AsP is an ordered crystal, which stands for the alloy with equal parts"], "caution": "Some of these results are doubtful; see the notes after them.", "electron_barrier_eV": -0.12, "hole_barrier_eV": 0.87, "hse06_band_gap_eV": 0.75, "interface_energy_J_per_m2": 0.71, "interface_energy_with_no_reservoir_J_per_m2": 0.88, "values_are": "means over the cells", "cells_without_a_result": 0, "barrier_standard_error_eV": 0.07, "barrier_standard_error_is": "from these cells' scatter", "chemical_potentials_against_the_elements_eV": {"In": -0.37, "As": -0.39, "P": -0.37, "Rh": -0.66}, "cells": [{"contact_face": "(100)", "contact_strains_percent": [-1.2, -1.2], "area_angstrom2": 90.2, "formula": "As26In90P23Rh36", "electron_barrier_eV": -0.14, "hole_barrier_eV": 0.89, "interface_energy_J_per_m2": 0.81, "rough_electron_barriers_at_the_semiconductors_upper_and_lower_faces_from_the_field_in_its_middle_eV": [-0.26, -0.03], "k_mesh": [4, 4, 1], "largest_force_eV_per_angstrom": 0.045, "relaxation_settled": true, "thickest_mixed_layer_angstrom": 0.0, "contact_atoms": 81, "contact_atoms_over_3.6_angstrom_from_the_semiconductors": 63, "structure_from_the_learned_potential": {"lattice_angstrom": [[-8.495, 4.248, 0.0], [-4.247, -8.496, 0.0], [2.428, 0.768, 44.361]], "species": ["In", "In", "In", "In", "In", "In", "In", "In", "In", "Rh", "Rh", "Rh", "Rh", "Rh", "Rh", "Rh", "Rh", "Rh", "In", "In", "In", "In", "In", "In", "In", "In", "In", "P", "P", "As", "P", "In", "In", "In", "In", "In", "As", "As", "As", "As", "As", "In", "In", "In", "In", "In", "P", "P", "P", "P", "P", "In", "In", "In", "In", "In", "As", "As", "As", "As", "As", "In", "In", "In", "In", "In", "P", "P", "P", "P", "P", "In", "In", "In", "In", "In", "As", "As", "As", "As", "As", "In", "In", "In", "In", "In", "P", "P", "P", "P", "P", "In", "In", "In", "In", "In", "As", "As", "As", "As", "As", "In", "In", "In", "In", "In", "P", "P", "P", "P", "P", "In", "In", "In", "In", "In", "As", "As", "As", "As", "As", "In", "In", "In", "In", "In", "In", "In", "In", "In", "Rh", "Rh", "Rh", "Rh", "Rh", "Rh", "Rh", "Rh", "Rh", "In", "In", "In", "In", "In", "In", "In", "In", "In", "Rh", "Rh", "Rh", "Rh", "Rh", "Rh", "Rh", "Rh", "Rh", "In", "In", "In", "In", "In", "In", "In", "In", "In", "Rh", "Rh", "Rh", "Rh", "Rh", "Rh", "Rh", "Rh", "Rh"], "cartesian_positions_angstrom": [[-5.894, 0.718, -18.745], [-11.596, -3.498, -18.755], [-8.713, -4.947, -18.739], [-8.766, 2.133, -18.734], [-10.157, -0.677, -18.721], [-5.89, -6.346, -18.715], [-7.308, -2.117, -18.702], [-3.078, -0.72, -18.697], [-4.49, -3.511, -18.679], [-6.643, 2.88, -17.178], [-9.455, -2.83, -17.128], [-8.029, 0.024, -17.086], [-3.742, 1.413, -17.088], [-3.783, -5.602, -17.09], [-0.98, -0.003, -17.064], [-5.163, -1.418, -16.995], [-6.588, -4.244, -16.912], [-2.379, -2.818, -16.89], [-5.899, 0.755, -15.564], [-8.801, -4.937, -15.492], [-11.573, -3.498, -15.497], [-8.714, 2.158, -15.444], [-10.132, -0.759, -15.424], [-7.257, -2.094, -15.417], [-5.942, -6.403, -15.383], [-3.1, -0.685, -15.261], [-4.469, -3.516, -15.23], [-4.282, -6.67, -13.441], [-8.763, -1.873, -13.406], [-5.427, 2.202, -13.235], [-7.789, 2.191, -13.055], [-4.109, -0.205, -12.426], [-4.218, -4.214, -12.408], [-8.682, -3.997, -11.926], [-0.042, 0.003, -11.732], [-8.354, 0.017, -11.791], [-6.338, -4.262, -10.702], [-2.199, -4.169, -10.592], [-6.119, -0.126, -10.509], [-2.279, 0.006, -10.479], [-10.649, -4.182, -10.254], [-6.341, 2.03, -8.946], [-10.629, -1.974, -8.903], [-6.385, -6.32, -8.984], [-6.356, -2.216, -8.966], [-2.148, -2.116, -8.943], [-8.495, -6.372, -7.501], [-8.495, -2.124, -7.501], [-4.247, -6.372, -7.501], [-4.247, -2.124, -7.501], [-8.495, 2.124, -7.501], [-8.495, -4.248, -6.048], [-8.495, 0.0, -6.048], [-4.247, -4.248, -6.048], [-4.247, 0.0, -6.048], [0.0, 0.0, -6.048], [-10.618, -4.248, -4.501], [-10.618, 0.0, -4.501], [-6.371, -4.248, -4.501], [-6.371, 0.0, -4.501], [-2.124, 0.0, -4.501], [-6.371, 2.124, -2.952], [-10.618, -2.124, -2.952], [-6.371, -6.372, -2.952], [-6.371, -2.124, -2.952], [-2.124, -2.124, -2.952], [-8.495, -6.372, -1.5], [-8.495, -2.124, -1.5], [-4.247, -6.372, -1.5], [-4.247, -2.124, -1.5], [-8.495, 2.124, -1.5], [-8.495, -4.248, -0.047], [-8.495, 0.0, -0.047], [-4.247, -4.248, -0.047], [-4.247, 0.0, -0.047], [0.0, 0.0, -0.047], [-10.618, -4.248, 1.5], [-10.618, 0.0, 1.5], [-6.371, -4.248, 1.5], [-6.371, 0.0, 1.5], [-2.124, 0.0, 1.5], [-6.371, 2.124, 3.048], [-10.618, -2.124, 3.048], [-6.371, -6.372, 3.048], [-6.371, -2.124, 3.048], [-2.124, -2.124, 3.048], [-8.495, -6.372, 4.501], [-8.495, -2.124, 4.501], [-4.247, -6.372, 4.501], [-4.247, -2.124, 4.501], [-8.495, 2.124, 4.501], [-8.495, -4.248, 5.954], [-8.495, 0.0, 5.954], [-4.247, -4.248, 5.954], [-4.247, 0.0, 5.954], [0.0, 0.0, 5.954], [-10.618, -4.248, 7.501], [-10.618, 0.0, 7.501], [-6.371, -4.248, 7.501], [-6.371, 0.0, 7.501], [-2.124, 0.0, 7.501], [-6.481, 2.123, 9.038], [-10.57, -2.13, 8.994], [-6.377, -6.382, 9.025], [-6.342, -2.113, 9.046], [-2.087, -2.115, 9.075], [-4.322, 2.086, 10.394], [-4.192, -6.343, 10.411], [-8.486, -2.167, 10.485], [-4.217, -2.037, 10.522], [-8.51, 2.135, 10.7], [-4.209, -4.202, 11.84], [-8.514, -4.343, 11.857], [-12.611, -4.086, 12.022], [-4.368, 0.11, 12.008], [-8.569, -0.128, 12.057], [-6.328, -4.957, 13.249], [-2.15, 1.034, 13.439], [-6.373, -0.829, 13.486], [-2.283, -4.301, 13.597], [-10.425, -4.088, 13.606], [-2.076, -2.696, 15.698], [-7.688, 0.071, 15.724], [-6.278, 2.853, 15.739], [-9.174, -2.765, 15.768], [-6.312, -4.18, 15.79], [-3.432, -5.579, 15.787], [-4.915, -1.353, 15.788], [-0.652, 0.15, 15.783], [-3.482, 1.475, 15.858], [-8.429, 2.208, 17.248], [-4.183, -3.465, 17.382], [-7.036, -2.067, 17.401], [-9.807, -0.624, 17.401], [-8.435, -4.879, 17.409], [-2.777, -0.651, 17.408], [-11.273, -3.453, 17.443], [-5.596, 0.784, 17.445], [-5.579, -6.28, 17.457], [-2.048, -2.766, 19.045], [-7.721, 0.084, 19.059], [-6.322, 2.914, 19.062], [-4.905, -1.346, 19.074], [-9.148, -2.758, 19.081], [-3.456, -5.573, 19.08], [-0.648, 0.062, 19.069], [-6.308, -4.168, 19.085], [-3.466, 1.492, 19.091], [-5.602, 0.789, 20.721], [-8.435, -4.881, 20.729], [-7.022, -2.048, 20.727], [-2.768, -0.644, 20.712], [-5.59, -6.295, 20.73], [-4.181, -3.457, 20.718], [-8.434, 2.198, 20.703], [-11.271, -3.467, 20.733], [-9.838, -0.624, 20.726], [-7.721, 0.08, 22.353], [-6.315, 2.905, 22.353], [-9.146, -2.752, 22.356], [-4.891, -1.339, 22.355], [-3.473, 1.487, 22.355], [-6.303, -4.172, 22.356], [-2.062, -2.751, 22.351], [-0.653, 0.068, 22.355], [-3.474, -5.582, 22.355], [-5.6, 0.781, 23.986], [-8.436, -4.875, 23.97], [-7.01, -2.048, 23.977], [-2.768, -0.643, 24.001], [-5.586, -6.301, 23.985], [-4.175, -3.458, 24.0], [-8.443, 2.197, 23.994], [-11.281, -3.47, 23.981], [-9.85, -0.611, 23.973]]}, "structure_relaxed_in_r2scan": {"lattice_angstrom": [[-8.495, 4.248, 0.0], [-4.247, -8.496, 0.0], [2.431, 0.758, 44.382]], "species": ["In", "In", "In", "In", "In", "In", "In", "In", "In", "Rh", "Rh", "Rh", "Rh", "Rh", "Rh", "Rh", "Rh", "Rh", "In", "In", "In", "In", "In", "In", "In", "In", "In", "P", "P", "As", "P", "In", "In", "In", "In", "In", "As", "As", "As", "As", "As", "In", "In", "In", "In", "In", "P", "P", "P", "P", "P", "In", "In", "In", "In", "In", "As", "As", "As", "As", "As", "In", "In", "In", "In", "In", "P", "P", "P", "P", "P", "In", "In", "In", "In", "In", "As", "As", "As", "As", "As", "In", "In", "In", "In", "In", "P", "P", "P", "P", "P", "In", "In", "In", "In", "In", "As", "As", "As", "As", "As", "In", "In", "In", "In", "In", "P", "P", "P", "P", "P", "In", "In", "In", "In", "In", "As", "As", "As", "As", "As", "In", "In", "In", "In", "In", "In", "In", "In", "In", "Rh", "Rh", "Rh", "Rh", "Rh", "Rh", "Rh", "Rh", "Rh", "In", "In", "In", "In", "In", "In", "In", "In", "In", "Rh", "Rh", "Rh", "Rh", "Rh", "Rh", "Rh", "Rh", "Rh", "In", "In", "In", "In", "In", "In", "In", "In", "In", "Rh", "Rh", "Rh", "Rh", "Rh", "Rh", "Rh", "Rh", "Rh"], "cartesian_positions_angstrom": [[-5.888, 0.726, -18.761], [-11.593, -3.485, -18.783], [-8.706, -4.938, -18.767], [-8.767, 2.134, -18.747], [-10.155, -0.669, -18.734], [-5.887, -6.33, -18.733], [-7.3, -2.118, -18.711], [-3.082, -0.723, -18.708], [-4.493, -3.502, -18.687], [-6.642, 2.895, -17.209], [-9.447, -2.828, -17.157], [-8.022, 0.024, -17.097], [-3.736, 1.418, -17.124], [-3.782, -5.599, -17.125], [-0.973, 0.005, -17.092], [-5.168, -1.424, -16.978], [-6.583, -4.235, -16.901], [-2.37, -2.809, -16.892], [-5.89, 0.764, -15.592], [-8.803, -4.947, -15.531], [-11.575, -3.474, -15.524], [-8.703, 2.169, -15.476], [-10.13, -0.75, -15.449], [-7.274, -2.095, -15.427], [-5.923, -6.39, -15.417], [-3.092, -0.667, -15.303], [-4.452, -3.522, -15.257], [-4.293, -6.689, -13.443], [-8.769, -1.874, -13.404], [-5.445, 2.204, -13.241], [-7.798, 2.176, -13.07], [-4.1, -0.224, -12.444], [-4.218, -4.224, -12.452], [-8.692, -3.999, -11.92], [-0.046, -0.012, -11.73], [-8.346, 0.011, -11.775], [-6.34, -4.273, -10.7], [-2.206, -4.172, -10.592], [-6.105, -0.118, -10.495], [-2.283, -0.004, -10.461], [-10.656, -4.186, -10.247], [-6.341, 2.028, -8.947], [-10.627, -1.963, -8.913], [-6.384, -6.325, -8.994], [-6.36, -2.222, -8.98], [-2.146, -2.126, -8.945], [-8.495, -6.372, -7.501], [-8.495, -2.124, -7.501], [-4.247, -6.372, -7.501], [-4.247, -2.124, -7.501], [-8.495, 2.124, -7.501], [-8.495, -4.248, -6.048], [-8.495, 0.0, -6.048], [-4.247, -4.248, -6.048], [-4.247, 0.0, -6.048], [0.0, 0.0, -6.048], [-10.618, -4.248, -4.501], [-10.618, 0.0, -4.501], [-6.371, -4.248, -4.501], [-6.371, 0.0, -4.501], [-2.124, 0.0, -4.501], [-6.371, 2.124, -2.952], [-10.618, -2.124, -2.952], [-6.371, -6.372, -2.952], [-6.371, -2.124, -2.952], [-2.124, -2.124, -2.952], [-8.495, -6.372, -1.5], [-8.495, -2.124, -1.5], [-4.247, -6.372, -1.5], [-4.247, -2.124, -1.5], [-8.495, 2.124, -1.5], [-8.495, -4.248, -0.047], [-8.495, 0.0, -0.047], [-4.247, -4.248, -0.047], [-4.247, 0.0, -0.047], [0.0, 0.0, -0.047], [-10.618, -4.248, 1.5], [-10.618, 0.0, 1.5], [-6.371, -4.248, 1.5], [-6.371, 0.0, 1.5], [-2.124, 0.0, 1.5], [-6.371, 2.124, 3.048], [-10.618, -2.124, 3.048], [-6.371, -6.372, 3.048], [-6.371, -2.124, 3.048], [-2.124, -2.124, 3.048], [-8.495, -6.372, 4.501], [-8.495, -2.124, 4.501], [-4.247, -6.372, 4.501], [-4.247, -2.124, 4.501], [-8.495, 2.124, 4.501], [-8.495, -4.248, 5.954], [-8.495, 0.0, 5.954], [-4.247, -4.248, 5.954], [-4.247, 0.0, 5.954], [0.0, 0.0, 5.954], [-10.618, -4.248, 7.501], [-10.618, 0.0, 7.501], [-6.371, -4.248, 7.501], [-6.371, 0.0, 7.501], [-2.124, 0.0, 7.501], [-6.492, 2.124, 9.05], [-10.572, -2.13, 9.004], [-6.374, -6.382, 9.035], [-6.342, -2.112, 9.054], [-2.097, -2.114, 9.091], [-4.326, 2.093, 10.378], [-4.196, -6.336, 10.416], [-8.486, -2.153, 10.472], [-4.229, -2.013, 10.525], [-8.522, 2.138, 10.692], [-4.214, -4.188, 11.841], [-8.529, -4.331, 11.842], [-12.62, -4.083, 12.028], [-4.381, 0.14, 12.029], [-8.57, -0.124, 12.057], [-6.35, -4.916, 13.239], [-2.167, 1.078, 13.432], [-6.382, -0.869, 13.484], [-2.28, -4.294, 13.593], [-10.431, -4.082, 13.602], [-2.067, -2.696, 15.705], [-7.672, 0.051, 15.736], [-6.28, 2.864, 15.745], [-9.163, -2.76, 15.801], [-6.312, -4.192, 15.818], [-3.425, -5.592, 15.804], [-4.91, -1.356, 15.826], [-0.652, 0.14, 15.816], [-3.464, 1.465, 15.876], [-8.423, 2.189, 17.224], [-4.175, -3.478, 17.374], [-7.034, -2.074, 17.436], [-9.803, -0.625, 17.42], [-8.436, -4.891, 17.421], [-2.773, -0.658, 17.423], [-11.264, -3.459, 17.464], [-5.588, 0.787, 17.433], [-5.576, -6.286, 17.482], [-2.04, -2.765, 19.047], [-7.712, 0.092, 19.066], [-6.326, 2.904, 19.073], [-4.9, -1.344, 19.087], [-9.147, -2.764, 19.103], [-3.448, -5.575, 19.096], [-0.641, 0.047, 19.081], [-6.301, -4.169, 19.099], [-3.463, 1.48, 19.104], [-5.596, 0.789, 20.721], [-8.43, -4.889, 20.73], [-7.018, -2.048, 20.727], [-2.763, -0.648, 20.703], [-5.586, -6.3, 20.725], [-4.173, -3.458, 20.699], [-8.433, 2.193, 20.696], [-11.268, -3.468, 20.739], [-9.831, -0.624, 20.723], [-7.713, 0.087, 22.362], [-6.32, 2.898, 22.365], [-9.141, -2.755, 22.362], [-4.881, -1.342, 22.362], [-3.467, 1.478, 22.364], [-6.294, -4.174, 22.359], [-2.057, -2.746, 22.358], [-0.651, 0.054, 22.365], [-3.47, -5.58, 22.361], [-5.591, 0.773, 24.011], [-8.435, -4.88, 23.976], [-7.003, -2.046, 23.986], [-2.771, -0.641, 24.03], [-5.579, -6.306, 23.99], [-4.172, -3.461, 24.01], [-8.438, 2.191, 24.033], [-11.277, -3.469, 23.997], [-9.844, -0.612, 23.977]]}}, {"contact_face": "(110)", "contact_strains_percent": [4.8, -1.2], "area_angstrom2": 90.2, "formula": "As25In86P26Rh31", "electron_barrier_eV": -0.05, "hole_barrier_eV": 0.8, "interface_energy_J_per_m2": 0.78, "rough_electron_barriers_at_the_semiconductors_upper_and_lower_faces_from_the_field_in_its_middle_eV": [0.03, -0.12], "k_mesh": [4, 4, 1], "largest_force_eV_per_angstrom": 0.056, "relaxation_settled": true, "thickest_mixed_layer_angstrom": 0.0, "contact_atoms": 67, "contact_atoms_over_3.6_angstrom_from_the_semiconductors": 48, "structure_from_the_learned_potential": {"lattice_angstrom": [[-8.495, 4.248, 0.0], [-4.247, -8.496, 0.0], [-0.32, 3.276, 43.955]], "species": ["In", "In", "In", "In", "In", "In", "Rh", "Rh", "Rh", "Rh", "Rh", "Rh", "In", "In", "Rh", "In", "In", "In", "In", "P", "P", "P", "P", "P", "In", "In", "In", "In", "In", "As", "As", "As", "As", "As", "In", "In", "In", "In", "In", "P", "P", "P", "P", "P", "In", "In", "In", "In", "In", "As", "As", "As", "As", "As", "In", "In", "In", "In", "In", "P", "P", "P", "P", "P", "In", "In", "In", "In", "In", "As", "As", "As", "As", "As", "In", "In", "In", "In", "In", "P", "P", "P", "P", "P", "In", "In", "In", "In", "In", "As", "As", "As", "As", "As", "In", "In", "In", "In", "In", "P", "P", "P", "P", "P", "In", "In", "In", "In", "In", "As", "As", "As", "As", "As", "In", "In", "In", "In", "In", "P", "Rh", "In", "In", "Rh", "In", "In", "In", "Rh", "Rh", "Rh", "Rh", "In", "Rh", "Rh", "Rh", "Rh", "Rh", "Rh", "In", "In", "In", "In", "In", "In", "In", "In", "In", "In", "In", "In", "Rh", "Rh", "Rh", "Rh", "Rh", "Rh", "In", "In", "In", "In", "In", "In", "Rh", "Rh", "Rh", "Rh", "Rh", "Rh"], "cartesian_positions_angstrom": [[-4.242, -2.11, -17.417], [-7.153, 2.894, -17.4], [-9.829, -2.866, -17.398], [-8.488, 0.008, -17.373], [-2.971, 0.746, -17.285], [-5.518, -4.964, -17.287], [-1.482, -1.722, -17.424], [-7.003, -2.497, -17.432], [-4.142, -7.345, -17.289], [-8.591, -5.367, -17.292], [-5.807, 0.337, -17.26], [-2.674, -4.557, -17.254], [-0.866, -0.23, -15.249], [-7.622, -3.983, -15.248], [-6.369, -6.355, -15.068], [-6.253, -1.29, -15.077], [-2.23, -2.93, -15.071], [-5.896, 1.756, -14.962], [-11.088, -1.728, -14.952], [-8.319, 2.126, -13.643], [-8.67, -2.114, -13.642], [-4.243, -2.114, -13.576], [-4.632, -6.353, -13.494], [-8.112, -6.371, -13.496], [-4.105, -0.032, -12.057], [-4.383, -4.194, -12.056], [-8.49, 0.008, -12.055], [-8.483, 4.244, -12.026], [-8.503, -4.226, -12.025], [-6.313, 0.015, -10.573], [-2.173, -4.254, -10.575], [-10.616, -4.243, -10.499], [-2.07, -0.036, -10.439], [-6.418, -4.201, -10.44], [-6.371, 2.115, -8.957], [-10.619, -2.104, -8.957], [-6.372, -6.366, -8.938], [-6.372, -2.068, -8.936], [-2.124, -2.17, -8.937], [-8.495, -6.372, -7.501], [-8.495, -2.124, -7.501], [-4.247, -6.372, -7.501], [-4.247, -2.124, -7.501], [-8.495, 2.124, -7.501], [-8.495, -4.248, -6.048], [-8.495, 0.0, -6.048], [-4.247, -4.248, -6.048], [-4.247, 0.0, -6.048], [0.0, 0.0, -6.048], [-10.618, -4.248, -4.501], [-10.618, 0.0, -4.501], [-6.371, -4.248, -4.501], [-6.371, 0.0, -4.501], [-2.124, 0.0, -4.501], [-6.371, 2.124, -2.952], [-10.618, -2.124, -2.952], [-6.371, -6.372, -2.952], [-6.371, -2.124, -2.952], [-2.124, -2.124, -2.952], [-8.495, -6.372, -1.5], [-8.495, -2.124, -1.5], [-4.247, -6.372, -1.5], [-4.247, -2.124, -1.5], [-8.495, 2.124, -1.5], [-8.495, -4.248, -0.047], [-8.495, 0.0, -0.047], [-4.247, -4.248, -0.047], [-4.247, 0.0, -0.047], [0.0, 0.0, -0.047], [-10.618, -4.248, 1.5], [-10.618, 0.0, 1.5], [-6.371, -4.248, 1.5], [-6.371, 0.0, 1.5], [-2.124, 0.0, 1.5], [-6.371, 2.124, 3.048], [-10.618, -2.124, 3.048], [-6.371, -6.372, 3.048], [-6.371, -2.124, 3.048], [-2.124, -2.124, 3.048], [-8.495, -6.372, 4.501], [-8.495, -2.124, 4.501], [-4.247, -6.372, 4.501], [-4.247, -2.124, 4.501], [-8.495, 2.124, 4.501], [-8.495, -4.248, 5.954], [-8.495, 0.0, 5.954], [-4.247, -4.248, 5.954], [-4.247, 0.0, 5.954], [0.0, 0.0, 5.954], [-10.618, -4.248, 7.501], [-10.618, 0.0, 7.501], [-6.371, -4.248, 7.501], [-6.371, 0.0, 7.501], [-2.124, 0.0, 7.501], [-6.391, 2.122, 9.02], [-10.595, -2.118, 9.05], [-6.357, -6.372, 9.045], [-6.381, -2.129, 9.062], [-2.151, -2.12, 9.05], [-4.269, 2.072, 10.449], [-8.501, 2.142, 10.474], [-4.225, -6.338, 10.503], [-8.492, -2.148, 10.544], [-4.26, -2.135, 10.544], [-12.705, -4.225, 11.908], [-8.549, -4.348, 11.917], [-8.479, 0.036, 11.931], [-4.302, 0.005, 11.971], [-4.239, -4.246, 12.019], [-2.095, 0.126, 13.434], [-6.446, -4.319, 13.494], [-10.555, -0.037, 13.548], [-10.634, -4.326, 13.564], [-6.413, 0.079, 13.576], [-2.205, -2.008, 14.906], [-6.915, -2.131, 14.952], [-9.969, -2.211, 14.993], [-6.128, -6.344, 15.158], [-6.529, 2.128, 15.313], [-4.473, -2.728, 15.98], [-8.661, -2.126, 17.297], [-8.801, 3.286, 17.475], [-11.596, -2.481, 17.492], [-3.039, -1.538, 17.48], [-4.415, 1.118, 17.549], [-10.02, 0.322, 17.531], [-7.339, -4.542, 17.566], [-10.176, -4.948, 17.588], [-4.31, -4.27, 17.627], [-5.907, -6.974, 17.641], [-7.316, 0.924, 17.627], [-6.01, -1.506, 17.689], [-12.327, -3.806, 19.819], [-6.667, -3.089, 19.84], [-10.902, -1.017, 19.821], [-9.493, 1.866, 19.831], [-8.05, -5.939, 19.882], [-5.21, -0.237, 19.896], [-9.472, -3.437, 19.755], [-2.41, 0.058, 19.822], [-8.091, -0.622, 19.808], [-3.822, -2.759, 19.831], [-6.642, 2.232, 19.846], [-5.242, -5.573, 19.873], [-11.635, -2.382, 22.069], [-7.383, -4.484, 22.095], [-8.793, 3.28, 22.062], [-4.544, 1.171, 22.115], [-10.212, 0.44, 22.061], [-5.972, -1.682, 22.09], [-10.208, -4.836, 22.07], [-5.962, -6.981, 22.107], [-7.387, 0.795, 22.081], [-3.13, -1.324, 22.091], [-8.817, -2.031, 22.074], [-4.551, -4.137, 22.112], [-9.55, -3.448, 24.362], [-5.285, -5.505, 24.361], [-6.685, 2.238, 24.311], [-2.432, 0.089, 24.328], [-8.089, -0.66, 24.347], [-3.819, -2.71, 24.37], [-8.116, -5.872, 24.33], [-12.367, -3.778, 24.301], [-5.255, -0.288, 24.326], [-9.492, 1.85, 24.297], [-6.692, -3.076, 24.363], [-10.936, -0.957, 24.311]]}, "structure_relaxed_in_r2scan": {"lattice_angstrom": [[-8.495, 4.248, 0.0], [-4.247, -8.496, 0.0], [-0.377, 3.304, 43.935]], "species": ["In", "In", "In", "In", "In", "In", "Rh", "Rh", "Rh", "Rh", "Rh", "Rh", "In", "In", "Rh", "In", "In", "In", "In", "P", "P", "P", "P", "P", "In", "In", "In", "In", "In", "As", "As", "As", "As", "As", "In", "In", "In", "In", "In", "P", "P", "P", "P", "P", "In", "In", "In", "In", "In", "As", "As", "As", "As", "As", "In", "In", "In", "In", "In", "P", "P", "P", "P", "P", "In", "In", "In", "In", "In", "As", "As", "As", "As", "As", "In", "In", "In", "In", "In", "P", "P", "P", "P", "P", "In", "In", "In", "In", "In", "As", "As", "As", "As", "As", "In", "In", "In", "In", "In", "P", "P", "P", "P", "P", "In", "In", "In", "In", "In", "As", "As", "As", "As", "As", "In", "In", "In", "In", "In", "P", "Rh", "In", "In", "Rh", "In", "In", "In", "Rh", "Rh", "Rh", "Rh", "In", "Rh", "Rh", "Rh", "Rh", "Rh", "Rh", "In", "In", "In", "In", "In", "In", "In", "In", "In", "In", "In", "In", "Rh", "Rh", "Rh", "Rh", "Rh", "Rh", "In", "In", "In", "In", "In", "In", "Rh", "Rh", "Rh", "Rh", "Rh", "Rh"], "cartesian_positions_angstrom": [[-4.242, -2.111, -17.428], [-7.151, 2.904, -17.401], [-9.842, -2.871, -17.407], [-8.488, 0.009, -17.371], [-3.006, 0.741, -17.262], [-5.487, -4.954, -17.258], [-1.499, -1.713, -17.442], [-6.995, -2.489, -17.444], [-4.157, -7.354, -17.317], [-8.611, -5.355, -17.302], [-5.829, 0.352, -17.301], [-2.658, -4.572, -17.298], [-0.882, -0.238, -15.27], [-7.615, -3.973, -15.273], [-6.374, -6.356, -15.065], [-6.261, -1.266, -15.086], [-2.223, -2.947, -15.084], [-5.888, 1.789, -14.977], [-11.086, -1.744, -14.964], [-8.325, 2.15, -13.637], [-8.663, -2.144, -13.625], [-4.248, -2.115, -13.598], [-4.616, -6.346, -13.499], [-8.124, -6.381, -13.489], [-4.109, -0.037, -12.078], [-4.383, -4.195, -12.079], [-8.492, 0.008, -12.074], [-8.485, 4.257, -12.026], [-8.504, -4.247, -12.019], [-6.319, 0.006, -10.575], [-2.172, -4.25, -10.577], [-10.62, -4.246, -10.485], [-2.08, -0.036, -10.442], [-6.411, -4.207, -10.44], [-6.374, 2.104, -8.965], [-10.617, -2.099, -8.965], [-6.371, -6.37, -8.95], [-6.373, -2.07, -8.944], [-2.122, -2.173, -8.946], [-8.495, -6.372, -7.501], [-8.495, -2.124, -7.501], [-4.247, -6.372, -7.501], [-4.247, -2.124, -7.501], [-8.495, 2.124, -7.501], [-8.495, -4.248, -6.048], [-8.495, 0.0, -6.048], [-4.247, -4.248, -6.048], [-4.247, 0.0, -6.048], [0.0, 0.0, -6.048], [-10.618, -4.248, -4.501], [-10.618, 0.0, -4.501], [-6.371, -4.248, -4.501], [-6.371, 0.0, -4.501], [-2.124, 0.0, -4.501], [-6.371, 2.124, -2.952], [-10.618, -2.124, -2.952], [-6.371, -6.372, -2.952], [-6.371, -2.124, -2.952], [-2.124, -2.124, -2.952], [-8.495, -6.372, -1.5], [-8.495, -2.124, -1.5], [-4.247, -6.372, -1.5], [-4.247, -2.124, -1.5], [-8.495, 2.124, -1.5], [-8.495, -4.248, -0.047], [-8.495, 0.0, -0.047], [-4.247, -4.248, -0.047], [-4.247, 0.0, -0.047], [0.0, 0.0, -0.047], [-10.618, -4.248, 1.5], [-10.618, 0.0, 1.5], [-6.371, -4.248, 1.5], [-6.371, 0.0, 1.5], [-2.124, 0.0, 1.5], [-6.371, 2.124, 3.048], [-10.618, -2.124, 3.048], [-6.371, -6.372, 3.048], [-6.371, -2.124, 3.048], [-2.124, -2.124, 3.048], [-8.495, -6.372, 4.501], [-8.495, -2.124, 4.501], [-4.247, -6.372, 4.501], [-4.247, -2.124, 4.501], [-8.495, 2.124, 4.501], [-8.495, -4.248, 5.954], [-8.495, 0.0, 5.954], [-4.247, -4.248, 5.954], [-4.247, 0.0, 5.954], [0.0, 0.0, 5.954], [-10.618, -4.248, 7.501], [-10.618, 0.0, 7.501], [-6.371, -4.248, 7.501], [-6.371, 0.0, 7.501], [-2.124, 0.0, 7.501], [-6.389, 2.121, 9.025], [-10.591, -2.118, 9.059], [-6.354, -6.373, 9.049], [-6.379, -2.13, 9.072], [-2.147, -2.122, 9.057], [-4.264, 2.078, 10.446], [-8.5, 2.139, 10.473], [-4.226, -6.331, 10.498], [-8.49, -2.144, 10.548], [-4.254, -2.136, 10.542], [-12.696, -4.222, 11.902], [-8.551, -4.35, 11.929], [-8.474, 0.041, 11.951], [-4.299, 0.008, 11.969], [-4.24, -4.246, 12.033], [-2.09, 0.127, 13.42], [-6.445, -4.304, 13.505], [-10.558, -0.03, 13.554], [-10.638, -4.328, 13.557], [-6.395, 0.085, 13.578], [-2.219, -1.995, 14.918], [-6.917, -2.119, 14.98], [-10.002, -2.209, 15.021], [-6.091, -6.353, 15.163], [-6.519, 2.137, 15.337], [-4.457, -2.725, 15.983], [-8.618, -2.15, 17.302], [-8.772, 3.271, 17.505], [-11.561, -2.508, 17.513], [-2.997, -1.567, 17.518], [-4.392, 1.098, 17.574], [-9.98, 0.302, 17.515], [-7.314, -4.548, 17.575], [-10.132, -4.994, 17.618], [-4.227, -4.292, 17.628], [-5.891, -6.97, 17.659], [-7.283, 0.906, 17.645], [-5.985, -1.53, 17.703], [-12.318, -3.808, 19.827], [-6.682, -3.085, 19.86], [-10.864, -1.033, 19.836], [-9.496, 1.856, 19.839], [-8.039, -5.941, 19.9], [-5.22, -0.235, 19.917], [-9.466, -3.441, 19.753], [-2.406, 0.05, 19.813], [-8.084, -0.63, 19.803], [-3.82, -2.769, 19.825], [-6.652, 2.226, 19.862], [-5.22, -5.56, 19.859], [-11.658, -2.373, 22.057], [-7.393, -4.471, 22.097], [-8.814, 3.29, 22.054], [-4.562, 1.18, 22.116], [-10.235, 0.449, 22.052], [-6.001, -1.676, 22.096], [-10.218, -4.819, 22.059], [-5.973, -6.981, 22.093], [-7.427, 0.801, 22.089], [-3.162, -1.315, 22.08], [-8.832, -2.022, 22.084], [-4.583, -4.114, 22.101], [-9.593, -3.423, 24.347], [-5.326, -5.487, 24.336], [-6.719, 2.26, 24.289], [-2.472, 0.108, 24.307], [-8.134, -0.643, 24.346], [-3.862, -2.694, 24.349], [-8.162, -5.838, 24.312], [-12.408, -3.761, 24.289], [-5.302, -0.276, 24.311], [-9.533, 1.875, 24.278], [-6.747, -3.054, 24.395], [-10.982, -0.938, 24.277]]}}, {"contact_face": "(100)", "contact_strains_percent": [-6.3, -6.3], "area_angstrom2": 36.1, "formula": "As10In34P10Rh16", "electron_barrier_eV": -0.32, "hole_barrier_eV": 1.07, "interface_energy_J_per_m2": 0.6, "rough_electron_barriers_at_the_semiconductors_upper_and_lower_faces_from_the_field_in_its_middle_eV": [-0.06, -0.58], "k_mesh": [4, 4, 1], "largest_force_eV_per_angstrom": 0.034, "relaxation_settled": true, "thickest_mixed_layer_angstrom": 0.0, "contact_atoms": 32, "contact_atoms_over_3.6_angstrom_from_the_semiconductors": 22, "structure_from_the_learned_potential": {"lattice_angstrom": [[4.247, 4.248, 0.0], [-4.247, 4.248, 0.0], [1.098, -1.07, 43.043]], "species": ["In", "In", "In", "In", "Rh", "Rh", "Rh", "Rh", "P", "P", "In", "In", "As", "As", "In", "In", "P", "P", "In", "In", "As", "As", "In", "In", "P", "P", "In", "In", "As", "As", "In", "In", "P", "P", "In", "In", "As", "As", "In", "In", "P", "P", "In", "In", "As", "As", "In", "In", "In", "In", "Rh", "Rh", "Rh", "Rh", "In", "In", "In", "In", "Rh", "Rh", "Rh", "Rh", "In", "In", "In", "In", "Rh", "Rh", "Rh", "Rh"], "cartesian_positions_angstrom": [[-0.019, 6.373, -16.752], [-0.019, 2.125, -16.752], [-2.142, 4.25, -16.582], [2.105, 4.25, -16.582], [2.107, 2.126, -14.75], [-2.14, 2.126, -14.75], [4.229, 4.25, -14.748], [-0.018, 4.25, -14.748], [-0.02, 2.127, -13.728], [-0.02, 6.375, -13.728], [0.011, 4.252, -12.023], [-4.236, 4.252, -12.023], [-2.114, 4.256, -10.501], [2.133, 4.256, -10.501], [2.123, 2.133, -8.936], [2.123, 6.381, -8.936], [0.0, 6.372, -7.501], [0.0, 2.124, -7.501], [0.0, 0.0, -6.048], [0.0, 4.248, -6.048], [2.124, 4.248, -4.501], [-2.124, 4.248, -4.501], [2.124, 2.124, -2.952], [2.124, 6.372, -2.952], [0.0, 6.372, -1.5], [0.0, 2.124, -1.5], [0.0, 0.0, -0.047], [0.0, 4.248, -0.047], [2.124, 4.248, 1.5], [-2.124, 4.248, 1.5], [2.124, 2.124, 3.048], [2.124, 6.372, 3.048], [0.0, 6.372, 4.501], [0.0, 2.124, 4.501], [0.0, 0.0, 5.954], [0.0, 4.248, 5.954], [2.124, 4.248, 7.501], [-2.124, 4.248, 7.501], [2.119, 2.124, 9.038], [2.12, 6.373, 9.038], [-0.003, 2.119, 10.498], [-0.003, 6.367, 10.498], [-0.01, 4.245, 11.949], [4.238, 4.244, 11.949], [-2.13, 4.21, 13.524], [2.117, 4.211, 13.524], [-3.165, 5.333, 15.722], [1.082, 5.333, 15.723], [-1.043, 3.153, 15.733], [-1.043, 7.401, 15.733], [-1.037, 1.05, 17.457], [-1.037, 5.298, 17.457], [1.078, 3.184, 17.462], [-3.17, 3.184, 17.462], [-1.048, 3.18, 19.271], [-3.161, 5.302, 19.266], [1.086, 5.302, 19.266], [-1.048, 7.428, 19.271], [-1.039, 1.056, 21.031], [-3.168, 3.177, 21.031], [1.079, 3.177, 21.031], [-1.039, 5.304, 21.031], [-1.044, 3.18, 22.822], [-3.166, 5.303, 22.803], [1.082, 5.303, 22.803], [-1.044, 7.428, 22.822], [-1.042, 1.055, 24.59], [-3.166, 3.178, 24.611], [1.081, 3.178, 24.611], [-1.042, 5.303, 24.59]]}, "structure_relaxed_in_r2scan": {"lattice_angstrom": [[4.247, 4.248, 0.0], [-4.247, 4.248, 0.0], [1.093, -1.073, 42.952]], "species": ["In", "In", "In", "In", "Rh", "Rh", "Rh", "Rh", "P", "P", "In", "In", "As", "As", "In", "In", "P", "P", "In", "In", "As", "As", "In", "In", "P", "P", "In", "In", "As", "As", "In", "In", "P", "P", "In", "In", "As", "As", "In", "In", "P", "P", "In", "In", "As", "As", "In", "In", "In", "In", "Rh", "Rh", "Rh", "Rh", "In", "In", "In", "In", "Rh", "Rh", "Rh", "Rh", "In", "In", "In", "In", "Rh", "Rh", "Rh", "Rh"], "cartesian_positions_angstrom": [[-0.015, 6.374, -16.732], [-0.015, 2.126, -16.732], [-2.138, 4.25, -16.56], [2.11, 4.25, -16.56], [2.11, 2.127, -14.729], [-2.138, 2.127, -14.729], [4.23, 4.251, -14.726], [-0.017, 4.251, -14.726], [-0.014, 2.127, -13.741], [-0.014, 6.375, -13.741], [0.001, 4.254, -12.034], [-4.246, 4.254, -12.034], [-2.122, 4.252, -10.506], [2.125, 4.252, -10.506], [2.123, 2.129, -8.947], [2.123, 6.377, -8.947], [0.0, 6.372, -7.501], [0.0, 2.124, -7.501], [0.0, 0.0, -6.048], [0.0, 4.248, -6.048], [2.124, 4.248, -4.501], [-2.124, 4.248, -4.501], [2.124, 2.124, -2.952], [2.124, 6.372, -2.952], [0.0, 6.372, -1.5], [0.0, 2.124, -1.5], [0.0, 0.0, -0.047], [0.0, 4.248, -0.047], [2.124, 4.248, 1.5], [-2.124, 4.248, 1.5], [2.124, 2.124, 3.048], [2.124, 6.372, 3.048], [0.0, 6.372, 4.501], [0.0, 2.124, 4.501], [0.0, 0.0, 5.954], [0.0, 4.248, 5.954], [2.124, 4.248, 7.501], [-2.124, 4.248, 7.501], [2.123, 2.124, 9.053], [2.123, 6.372, 9.053], [-0.0, 2.128, 10.5], [-0.0, 6.376, 10.5], [-0.011, 4.254, 11.964], [4.236, 4.254, 11.964], [-2.131, 4.203, 13.537], [2.117, 4.204, 13.537], [-3.15, 5.322, 15.772], [1.098, 5.322, 15.772], [-1.046, 3.156, 15.778], [-1.046, 7.404, 15.778], [-1.024, 1.052, 17.482], [-1.024, 5.3, 17.482], [1.072, 3.176, 17.483], [-3.175, 3.176, 17.483], [-1.046, 3.18, 19.27], [-3.156, 5.297, 19.271], [1.091, 5.297, 19.271], [-1.046, 7.428, 19.27], [-1.04, 1.055, 21.02], [-3.166, 3.175, 21.02], [1.082, 3.175, 21.02], [-1.04, 5.303, 21.02], [-1.042, 3.178, 22.79], [-3.166, 5.3, 22.775], [1.082, 5.3, 22.774], [-1.042, 7.426, 22.79], [-1.045, 1.054, 24.535], [-3.165, 3.177, 24.558], [1.083, 3.177, 24.558], [-1.045, 5.302, 24.535]]}}, {"contact_face": "(110)", "contact_strains_percent": [-0.6, -6.3], "area_angstrom2": 54.1, "formula": "As16In54P12Rh22", "electron_barrier_eV": 0.02, "hole_barrier_eV": 0.73, "interface_energy_J_per_m2": 0.65, "k_mesh": [6, 4, 1], "largest_force_eV_per_angstrom": 0.053, "relaxation_settled": true, "thickest_mixed_layer_angstrom": 0.0, "contact_atoms": 46, "contact_atoms_over_3.6_angstrom_from_the_semiconductors": 32, "structure_from_the_learned_potential": {"lattice_angstrom": [[4.247, 4.248, 0.0], [-8.495, 4.248, 0.0], [-2.151, 1.039, 43.813]], "species": ["In", "In", "In", "In", "Rh", "Rh", "Rh", "Rh", "Rh", "In", "Rh", "In", "In", "In", "Rh", "In", "In", "In", "As", "As", "As", "In", "In", "In", "P", "P", "P", "In", "In", "In", "As", "As", "As", "In", "In", "In", "P", "P", "P", "In", "In", "In", "As", "As", "As", "In", "In", "In", "P", "P", "P", "In", "In", "In", "As", "As", "As", "In", "In", "In", "P", "P", "P", "In", "In", "In", "As", "As", "As", "In", "In", "In", "As", "Rh", "Rh", "In", "In", "In", "Rh", "In", "Rh", "Rh", "Rh", "Rh", "In", "In", "In", "In", "In", "In", "In", "In", "Rh", "Rh", "Rh", "Rh", "In", "In", "In", "In", "Rh", "Rh", "Rh", "Rh"], "cartesian_positions_angstrom": [[-1.601, 6.485, -16.864], [-3.686, 4.412, -16.845], [-0.516, 1.182, -16.73], [1.584, 3.301, -16.715], [-4.265, 7.024, -16.921], [-3.183, 1.724, -16.848], [-1.052, 3.826, -16.832], [-6.351, 4.901, -16.855], [-4.752, 3.392, -14.619], [-7.391, 3.68, -14.572], [2.713, 4.349, -14.436], [-0.084, 5.007, -14.511], [-2.179, 2.793, -14.441], [-5.399, 5.972, -14.362], [0.402, 2.339, -14.196], [-0.123, 0.559, -12.125], [-4.296, 3.942, -12.132], [0.201, 3.666, -11.906], [-2.104, 4.239, -10.622], [-6.432, 4.258, -10.579], [2.206, 4.289, -10.39], [-2.137, 6.38, -8.992], [-6.342, 6.321, -8.933], [-2.14, 2.209, -8.917], [-4.247, 2.124, -7.501], [-4.247, 6.372, -7.501], [0.0, 2.124, -7.501], [-4.247, 4.248, -6.048], [0.0, 0.0, -6.048], [0.0, 4.248, -6.048], [-6.371, 4.248, -4.501], [2.124, 4.248, -4.501], [-2.124, 4.248, -4.501], [-2.124, 6.372, -2.952], [-6.371, 6.372, -2.952], [-2.124, 2.124, -2.952], [-4.247, 2.124, -1.5], [-4.247, 6.372, -1.5], [0.0, 2.124, -1.5], [-4.247, 4.248, -0.047], [0.0, 0.0, -0.047], [0.0, 4.248, -0.047], [-6.371, 4.248, 1.5], [2.124, 4.248, 1.5], [-2.124, 4.248, 1.5], [-2.124, 6.372, 3.048], [-6.371, 6.372, 3.048], [-2.124, 2.124, 3.048], [-4.247, 2.124, 4.501], [-4.247, 6.372, 4.501], [0.0, 2.124, 4.501], [-4.247, 4.248, 5.954], [0.0, 0.0, 5.954], [0.0, 4.248, 5.954], [-6.371, 4.248, 7.501], [2.124, 4.248, 7.501], [-2.124, 4.248, 7.501], [-2.139, 6.371, 9.051], [-6.381, 6.364, 9.048], [-2.113, 2.134, 9.041], [-4.241, 2.191, 10.481], [-4.264, 6.309, 10.513], [-0.003, 2.1, 10.518], [0.062, 4.307, 11.85], [-4.255, 8.424, 11.935], [-4.261, 4.237, 12.073], [-1.98, 4.279, 13.464], [2.102, 4.187, 13.52], [-6.476, 4.201, 13.601], [-1.696, 2.072, 15.001], [1.4, 2.129, 15.027], [-2.258, 6.268, 15.211], [-4.035, 3.477, 15.767], [-0.09, 1.889, 17.232], [-3.403, 5.088, 17.456], [-3.944, 7.752, 17.487], [-0.665, 4.436, 17.62], [-5.994, 5.596, 17.632], [-5.433, 2.85, 17.651], [-2.705, 2.158, 17.778], [-6.976, 4.398, 19.927], [-4.835, 6.536, 19.952], [-1.642, 3.321, 20.034], [0.458, 5.451, 20.059], [0.994, 2.818, 19.849], [-1.12, 0.673, 19.882], [-4.306, 3.874, 19.961], [-2.201, 5.98, 19.972], [-2.685, 2.235, 22.357], [-5.875, 5.425, 22.262], [-0.565, 4.355, 22.361], [-3.748, 7.55, 22.28], [-3.216, 4.888, 22.329], [2.089, 3.829, 22.253], [-5.341, 2.765, 22.338], [-0.027, 1.702, 22.255], [-4.267, 3.82, 24.655], [1.035, 2.754, 24.6], [-2.149, 5.938, 24.662], [-1.085, 0.635, 24.613], [-4.803, 6.477, 24.602], [0.498, 5.416, 24.708], [-6.918, 4.35, 24.594], [-1.606, 3.277, 24.71]]}, "structure_relaxed_in_r2scan": {"lattice_angstrom": [[4.247, 4.248, 0.0], [-8.495, 4.248, 0.0], [-2.118, 1.01, 43.797]], "species": ["In", "In", "In", "In", "Rh", "Rh", "Rh", "Rh", "Rh", "In", "Rh", "In", "In", "In", "Rh", "In", "In", "In", "As", "As", "As", "In", "In", "In", "P", "P", "P", "In", "In", "In", "As", "As", "As", "In", "In", "In", "P", "P", "P", "In", "In", "In", "As", "As", "As", "In", "In", "In", "P", "P", "P", "In", "In", "In", "As", "As", "As", "In", "In", "In", "P", "P", "P", "In", "In", "In", "As", "As", "As", "In", "In", "In", "As", "Rh", "Rh", "In", "In", "In", "Rh", "In", "Rh", "Rh", "Rh", "Rh", "In", "In", "In", "In", "In", "In", "In", "In", "Rh", "Rh", "Rh", "Rh", "In", "In", "In", "In", "Rh", "Rh", "Rh", "Rh"], "cartesian_positions_angstrom": [[-1.598, 6.478, -16.836], [-3.688, 4.413, -16.823], [-0.512, 1.177, -16.749], [1.589, 3.299, -16.733], [-4.25, 7.016, -16.934], [-3.177, 1.717, -16.856], [-1.062, 3.82, -16.856], [-6.359, 4.904, -16.833], [-4.738, 3.378, -14.613], [-7.385, 3.66, -14.572], [2.723, 4.346, -14.483], [-0.075, 4.993, -14.52], [-2.168, 2.805, -14.45], [-5.392, 5.966, -14.36], [0.41, 2.309, -14.235], [-0.156, 0.545, -12.152], [-4.288, 3.962, -12.118], [0.226, 3.689, -11.946], [-2.086, 4.229, -10.613], [-6.453, 4.248, -10.591], [2.207, 4.282, -10.375], [-2.136, 6.373, -8.999], [-6.344, 6.31, -8.94], [-2.142, 2.206, -8.917], [-4.247, 2.124, -7.501], [-4.247, 6.372, -7.501], [0.0, 2.124, -7.501], [-4.247, 4.248, -6.048], [0.0, 0.0, -6.048], [0.0, 4.248, -6.048], [-6.371, 4.248, -4.501], [2.124, 4.248, -4.501], [-2.124, 4.248, -4.501], [-2.124, 6.372, -2.952], [-6.371, 6.372, -2.952], [-2.124, 2.124, -2.952], [-4.247, 2.124, -1.5], [-4.247, 6.372, -1.5], [0.0, 2.124, -1.5], [-4.247, 4.248, -0.047], [0.0, 0.0, -0.047], [0.0, 4.248, -0.047], [-6.371, 4.248, 1.5], [2.124, 4.248, 1.5], [-2.124, 4.248, 1.5], [-2.124, 6.372, 3.048], [-6.371, 6.372, 3.048], [-2.124, 2.124, 3.048], [-4.247, 2.124, 4.501], [-4.247, 6.372, 4.501], [0.0, 2.124, 4.501], [-4.247, 4.248, 5.954], [0.0, 0.0, 5.954], [0.0, 4.248, 5.954], [-6.371, 4.248, 7.501], [2.124, 4.248, 7.501], [-2.124, 4.248, 7.501], [-2.138, 6.371, 9.054], [-6.385, 6.363, 9.051], [-2.111, 2.135, 9.041], [-4.239, 2.199, 10.475], [-4.266, 6.321, 10.508], [-0.008, 2.112, 10.511], [0.066, 4.316, 11.853], [-4.261, 8.439, 11.934], [-4.268, 4.244, 12.068], [-1.987, 4.297, 13.465], [2.101, 4.209, 13.512], [-6.48, 4.203, 13.595], [-1.709, 2.105, 14.998], [1.444, 2.154, 15.051], [-2.3, 6.272, 15.243], [-4.06, 3.54, 15.767], [-0.133, 1.911, 17.224], [-3.449, 5.144, 17.498], [-3.964, 7.778, 17.524], [-0.702, 4.461, 17.632], [-6.027, 5.612, 17.652], [-5.461, 2.875, 17.662], [-2.732, 2.171, 17.758], [-6.984, 4.41, 19.976], [-4.857, 6.547, 19.997], [-1.641, 3.308, 20.031], [0.465, 5.442, 20.07], [0.99, 2.818, 19.872], [-1.13, 0.677, 19.891], [-4.309, 3.876, 19.944], [-2.208, 5.979, 19.958], [-2.669, 2.218, 22.344], [-5.854, 5.402, 22.291], [-0.551, 4.334, 22.346], [-3.73, 7.53, 22.302], [-3.193, 4.861, 22.314], [2.104, 3.811, 22.28], [-5.331, 2.749, 22.311], [-0.006, 1.674, 22.283], [-4.24, 3.786, 24.628], [1.06, 2.722, 24.604], [-2.119, 5.908, 24.636], [-1.055, 0.608, 24.615], [-4.769, 6.443, 24.617], [0.525, 5.386, 24.672], [-6.89, 4.316, 24.628], [-1.575, 3.242, 24.689]]}}], "notes_on_the_results": {"notes": ["at electron barriers under 0.10 eV the Fermi level is inside r²SCAN's own conduction band, whose electrons may hold the barrier up", "the search could add or remove atoms at the chemical potentials given, as if from a reservoir, and the interface energy includes what that gained; had the two crystals been their only source, with pure elements left over or the alloy's proportions shifted, the same cells would give 0.88 J/m², or less if those elements reacted in turn", "along (001) this ordered alloy is a stack of pure planes, and the search tried only three of each face's four endings, so which parent compound's layer meets the contact, and a surplus of up to a plane, may come from that limit or from only a slight preference"]}, "run_times": ["structure search with the learned potential PET-MAD, 5 runs (70 to 175 atoms): 307 to 492 s each on 16 vCPUs (AMD EPYC, Intel Xeon).", "r²SCAN relaxation in our DFT code, 4 runs (70 to 175 atoms): 62 to 505 s each on 16 vCPUs (AMD EPYC, Intel Xeon).", "r²SCAN single point in our DFT code (175 atoms): 938 s on 60 vCPUs (AMD EPYC).", "r²SCAN single point in our DFT code (168 atoms): 189 s on 60 vCPUs (AMD EPYC).", "r²SCAN single point in our DFT code, 2 runs (70 to 104 atoms): 55 to 251 s each on 16 vCPUs (AMD EPYC, Intel Xeon)."]}